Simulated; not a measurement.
{"formula": "Rb4Sm3BiSe8", "space_group": "R-3m", "property": "band gap", "method": {"name": "HSE06, without phonons or spin–orbit coupling, but for the values that name the coupling", "program": "our DFT code", "known_error": "In our tests on 56 compounds of Tl, Pb or Bi, HSE06 without spin–orbit coupling missed the measured gap by 0.5 eV on average, and was usually too wide."}, "notes": ["Whether the gap is direct is left open, since the calculated cell is nearly 4 copies of a smaller one, whose bands it folds together.", "Real 4f levels can lie within the gap, and absorb light below it.", "In our tests on 16 gaps under 4 eV, HSE06 with the coupling was 0.2 eV narrower than measured on average, and it can be 1 eV narrower in an ionic crystal.", "The remaining notes are on the crystal's structure and ground state.", "Sm is calculated as trivalent, with its 4f electrons held in the core, so their moment and levels are left out. Its PAW file is pslibrary's, regenerated with an added f projector that was set by agreement with VASP.", "Sm's empty 4f level may really lie below the conduction band, and narrow the gap.", "The ground state's values with spin–orbit coupling are our DFT code's without it, plus the changes that VASP finds in r²SCAN, since our DFT code can't add it with our PAW files that hold 4f electrons in the core."], "caution": "The crystal's structure or ground state is in some doubt; see the notes after the results.", "structure": {"cell": {"a": 8.569, "c": 23.705}, "sites": [["Rb", "3a", 0, 0, 0], ["Rb", "9e", 0.5, 0, 0], ["Sm", "9d", 0.5, 0, 0.5], ["Bi", "3b", 0, 0, 0.5], ["Se", "6c", 0, 0, 0.2337], ["Se", "18h", 0.1656, 0.8344, 0.0993]], "relaxed_in": "r²SCAN+rVV10", "starting_structure": "a calculated one from the Alexandria database"}, "values": {"band_gap_eV": 2.9, "gap_type": null, "least_direct_gap_eV": null, "band_gap_with_spin_orbit_eV": 2.57}, "ground_state": {"method": "r²SCAN+rVV10", "program": "our DFT code", "energy_above_hull_meV_per_atom": 0, "band_gap_eV": 2.48, "band_gap_with_spin_orbit_eV": 2.14, "magnetic_order_without_4f_moments": "none"}, "notes_on_the_results": {"notes": ["The gap with spin–orbit coupling is HSE06's, less the 0.33 eV that the coupling takes from the gap in VASP's r²SCAN on this structure. That is only an estimate, and may be too wide, since VASP's band edges weren't searched for. The coupling can't be added in our DFT code, since our PAW files with 4f electrons in the core are only scalar-relativistic.", "The remaining notes are on the crystal's structure and ground state.", "The ground state's band edges weren't searched for again with spin–orbit coupling, so its gap with that may be too wide."]}, "run_times": {"this_property": ["Our DFT code, HSE06 single point with band energies (16 atoms, 25 k-points, bands at 4 k-points): 2.3 min on 16 vCPUs (Intel Xeon)."]}}